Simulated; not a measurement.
{"material": "amorphous SiO₂/largely crystalline HfO₂ with an oxide layer of 75% Ge and 25% Pm", "family": "dipole layers between amorphous silica and largely crystalline hafnia", "design": {"dopant": "Ge", "codopant": "Pm", "share": 25}, "added_cations_1e14_per_cm2": {"Ge": 5.44, "Pm": 1.81}, "method": "Learned potentials made this structure. NEP89 quenched the two films, and PET-MAD relaxed them, and then, with every mass set to 25 u, melted the middle of the stack at 5000 K, held it at 3200 K for 4.5 ps, cooled it to 1400 K in 9 ps and then to 100 K, and relaxed it. r²SCAN in our DFT code at 500 eV (PAW, Γ point, dipole correction) then relaxed it for up to 12 steps, towards 0.12 eV/Å. Atoms tagged 0 stayed where the potentials put them, and those tagged 2 moved as one body. The undoped stacks' and crystalline oxides' values were calculated beforehand in our DFT code, with the same PAW files. A threshold shift is the vacuum step of a blank, which is the same stack with a layer of HfO₂, less this stack's. The learned potential is poor for open 4f shells, so it melted La in place of Pm, and only the DFT relaxation tells the two apart. There Pm is trivalent, with its 4f electrons held in the core, so their levels are left out of the gap.", "check_against_measurements": "This method missed its check: for six elements, differences between mean shifts were 0.32 V off, where 0.25 was allowed and predicting no change gives 0.44. That supports a large change's direction, and not its size. The other quantities are unchecked. No measured shift was compared for Ge. No measured shift was compared for Pm.", "limits": "There is no silicon channel, gate metal or fixed charge, and the layer was put at the interface by hand. The potentials have no explicit long-range electrostatics. PET-MAD's energies favour large dipoles more than r²SCAN's do, so it probably exaggerates differences between layers. The slab's free faces can set its gap. The melt's height is fixed by an assumed volume for each oxide, which the added thickness mostly repeats.", "note": "This is one small glass. Its step scatters from glass to glass by 0.6 to 1.2 V, depending on the layer, so only the mean of many is a prediction. A state's shares are as our DFT code divides it among the atoms, and another division would give other shares.", "caution": "Some of these results are doubtful; see the notes after them.", "zero_of_the_shifts": "The blank only adds HfO₂ to HfO₂, which should shift nothing, yet its vacuum step lies 0.26 ± 0.05 V from that of the stack with no layer, for an unknown cause. So the zero of these shifts is unsure by about that much, and those from the blank were mostly more negative than the measured ones. This layer's mean shift is negative from the blank and positive from the stack with no layer, so the calculation doesn't show which way it moves a threshold.", "threshold_shift_of_all_cells_V": {"mean": -0.128, "standard_error": 0.075, "cells": 126, "mean_from_the_stack_with_no_layer": 0.147}, "r2SCAN": {"vacuum_step_hafnia_less_silica_eV": -1.329, "slab_gap_eV": 3.866, "highest_filled_state_shares": {"O": 0.96, "Si": 0.01, "Hf": 0.01, "Pm": 0.0, "Ge": 0.02}, "lowest_empty_state_shares": {"O": 0.56, "Si": 0.02, "Hf": 0.13, "Pm": 0.01, "Ge": 0.29}, "threshold_shift_V": -0.526, "largest_force_left_eV_per_angstrom": 0.333, "dopants": {"Ge": {"effective_coordination_number": 3.98, "oxygen_bond_angstrom": 1.778, "share_of_its_oxygens_on_Si": 0.19, "share_of_its_oxygens_on_Hf": 0.52}, "Pm": {"effective_coordination_number": 4.68, "oxygen_bond_angstrom": 2.341, "share_of_its_oxygens_on_Si": 0.3, "share_of_its_oxygens_on_Hf": 0.5}}, "Si_O_Si_bridges": 45, "oxygens_on_one_Si": 6, "O_O_bonds": 0}, "structure_from_the_learned_potentials": {"cell_angstrom": [10.5, 10.5, 29.0], "elements": "O O O O O O O O O O Si O O Si O Si O Si Si Si O O Si O Si Si O O O O O O O O O Si Si Si Si O O O O Si Si Si Si O O O O O O Si O Si Si Si O Si Si O O O Si O O O O O O O Hf O O Hf O O O Hf Hf O Hf O Hf Hf Hf Hf O Hf O O Hf O O O Hf Hf Hf O O O O O O O O O O O O Hf Hf O Hf Hf O O O Hf O O Hf O O O O O Hf O O O O O O Hf O O Hf O O O O Hf Pm O O Ge O Ge Pm O Ge Ge O Ge Ge O O O O O O O O O O", "tags": "00000010100110011001011100111000000101111111001101010010101110101011111111121122221111221121212211222221111222121122121111112121212212212211222211111111111111111111111", "positions_angstrom": [[5.554, 1.892, 6.139], [6.562, 4.452, 5.63], [10.26, 9.547, 7.576], [0.335, 1.472, 8.695], [4.855, 10.169, 7.503], [3.696, 0.195, 5.162], [7.894, 5.894, 12.635], [0.95, 10.071, 5.249], [1.42, 8.499, 12.151], [6.982, 8.707, 7.604], [5.445, 3.518, 6.433], [3.289, 7.359, 13.495], [3.675, 2.252, 12.336], [2.313, 3.588, 6.066], [0.058, 5.784, 7.842], [3.346, 7.055, 9.182], [1.418, 5.845, 12.517], [0.138, 5.9, 6.227], [1.889, 1.726, 8.298], [4.898, 7.742, 13.308], [4.656, 7.613, 8.408], [1.864, 7.632, 8.71], [2.349, 7.185, 12.162], [8.051, 3.736, 9.515], [2.177, 0.62, 5.623], [10.296, 10.442, 8.905], [5.402, 6.42, 12.485], [1.657, 0.715, 11.948], [9.068, 1.857, 11.23], [8.821, 9.131, 5.546], [3.919, 3.954, 5.975], [5.776, 3.847, 8.023], [0.394, 7.495, 5.877], [2.238, 0.575, 7.231], [6.264, 9.827, 5.363], [6.241, 9.234, 11.269], [7.304, 8.705, 5.991], [2.42, 2.018, 11.327], [1.295, 6.08, 8.809], [9.823, 5.714, 14.544], [8.833, 10.409, 9.596], [6.454, 5.594, 10.152], [3.289, 7.118, 10.824], [0.672, 4.733, 11.497], [7.601, 5.665, 6.073], [6.919, 4.729, 8.827], [8.692, 0.301, 11.177], [4.992, 9.027, 12.265], [7.612, 5.646, 7.695], [2.875, 5.522, 8.736], [9.173, 5.46, 5.626], [9.804, 10.01, 12.059], [2.057, 3.175, 7.614], [10.387, 9.056, 6.033], [0.841, 9.774, 9.945], [5.102, 0.3, 6.019], [6.745, 6.353, 11.59], [5.566, 8.991, 8.369], [9.634, 4.275, 11.664], [0.844, 9.875, 11.554], [8.43, 3.328, 11.054], [7.103, 7.134, 5.536], [7.122, 7.879, 11.148], [1.957, 2.213, 5.2], [8.348, 5.293, 14.1], [1.336, 4.87, 5.716], [5.667, 9.614, 9.821], [8.262, 3.675, 14.093], [3.153, 1.46, 17.965], [0.658, 5.658, 10.195], [2.722, 1.737, 9.728], [7.224, 10.433, 11.706], [4.743, 2.92, 18.518], [0.981, 7.997, 16.285], [8.222, 6.968, 20.203], [1.272, 7.238, 22.305], [8.412, 2.567, 16.462], [8.071, 4.391, 19.854], [8.271, 5.873, 23.781], [10.022, 4.573, 23.41], [4.774, 1.989, 22.308], [4.774, 5.87, 23.777], [9.945, 5.497, 19.748], [8.323, 9.663, 19.781], [1.244, 3.028, 18.411], [8.404, 8.189, 18.294], [6.52, 9.822, 23.407], [6.524, 4.577, 23.408], [2.814, 6.837, 18.162], [6.507, 0.159, 19.675], [6.52, 8.349, 22.015], [10.049, 6.866, 18.314], [1.271, 1.987, 22.309], [9.96, 4.05, 18.303], [1.27, 8.678, 23.83], [8.27, 0.62, 23.785], [4.54, 8.29, 18.063], [10.053, 0.29, 19.739], [10.02, 9.824, 23.408], [3.022, 3.099, 22.024], [10.022, 3.099, 22.022], [8.268, 8.679, 23.827], [4.775, 3.43, 23.834], [4.469, 9.796, 16.509], [7.215, 5.787, 15.184], [4.829, 6.981, 19.945], [4.937, 6.661, 16.83], [4.768, 0.62, 23.78], [10.022, 8.349, 22.018], [3.022, 8.35, 22.018], [3.043, 4.031, 18.12], [8.271, 7.237, 22.303], [3.045, 5.547, 19.673], [9.579, 0.337, 15.443], [4.771, 7.238, 22.303], [3.023, 4.573, 23.41], [10.201, 9.472, 18.079], [1.272, 5.869, 23.778], [8.701, 8.635, 16.3], [6.527, 5.672, 19.741], [1.292, 6.912, 20.235], [1.294, 4.46, 19.891], [1.246, 8.084, 18.573], [2.794, 9.364, 18.223], [8.272, 3.43, 23.835], [7.29, 6.477, 17.967], [10.019, 5.821, 21.822], [1.319, 1.717, 20.053], [8.272, 1.987, 22.31], [8.336, 1.68, 20.118], [1.271, 3.427, 23.838], [3.014, 0.572, 21.823], [4.855, 4.402, 19.885], [3.022, 5.822, 21.824], [10.017, 0.571, 21.825], [2.97, 0.238, 19.747], [4.771, 8.678, 23.831], [6.519, 0.572, 21.824], [8.208, 2.894, 18.423], [1.214, 9.634, 20.089], [1.268, 0.619, 23.782], [6.523, 5.822, 21.82], [6.524, 3.1, 22.021], [3.02, 9.825, 23.408], [6.763, 9.984, 15.48], [1.544, 3.392, 11.397], [6.846, 1.18, 14.091], [10.422, 9.409, 16.212], [0.853, 2.946, 16.314], [9.988, 1.86, 16.24], [1.39, 5.688, 15.27], [6.521, 9.115, 18.082], [3.117, 0.427, 16.392], [6.363, 5.722, 16.648], [2.643, 4.091, 14.419], [3.769, 2.866, 14.016], [6.841, 2.8, 13.56], [3.8, 1.534, 15.201], [5.374, 3.569, 14.158], [7.004, 3.258, 11.84], [1.422, 0.15, 16.133], [6.284, 4.185, 17.661], [5.757, 8.179, 14.555], [10.059, 1.546, 18.116], [6.428, 1.622, 18.27], [4.735, 9.685, 19.774], [4.639, 1.727, 20.157]]}, "structure_after_r2SCAN": {"cell_angstrom": [10.5, 10.5, 29.0], "elements": "O O O O O O O O O O Si O O Si O Si O Si Si Si O O Si O Si Si O O O O O O O O O Si Si Si Si O O O O Si Si Si Si O O O O O O Si O Si Si Si O Si Si O O O Si O O O O O O O Hf O O Hf O O O Hf Hf O Hf O Hf Hf Hf Hf O Hf O O Hf O O O Hf Hf Hf O O O O O O O O O O O O Hf Hf O Hf Hf O O O Hf O O Hf O O O O O Hf O O O O O O Hf O O Hf O O O O Hf Pm O O Ge O Ge Pm O Ge Ge O Ge Ge O O O O O O O O O O", "tags": "00000010100110011001011100111000000101111111001101010010101110101011111111121122221111221121212211222221111222121122121111112121212212212211222211111111111111111111111", "positions_angstrom": [[5.554, 1.892, 6.139], [6.562, 4.452, 5.63], [10.26, 9.547, 7.576], [0.335, 1.472, 8.695], [4.855, 10.169, 7.503], [3.696, 0.195, 5.162], [7.875, 5.814, 12.602], [0.95, 10.071, 5.249], [1.481, 8.607, 12.166], [6.982, 8.707, 7.604], [5.445, 3.518, 6.433], [3.249, 7.322, 13.47], [3.695, 2.355, 12.255], [2.313, 3.588, 6.066], [0.058, 5.784, 7.842], [3.334, 7.078, 9.166], [1.365, 5.931, 12.477], [0.138, 5.9, 6.227], [1.889, 1.726, 8.298], [4.865, 7.641, 13.327], [4.656, 7.613, 8.408], [1.866, 7.668, 8.668], [2.322, 7.241, 12.119], [8.061, 3.743, 9.489], [2.177, 0.62, 5.623], [10.296, 10.442, 8.905], [5.37, 6.356, 12.461], [1.643, 0.824, 11.928], [8.967, 1.868, 11.264], [8.821, 9.131, 5.546], [3.919, 3.954, 5.975], [5.776, 3.847, 8.023], [0.394, 7.495, 5.877], [2.238, 0.575, 7.231], [6.264, 9.827, 5.363], [6.254, 9.181, 11.289], [7.304, 8.705, 5.991], [2.421, 2.105, 11.277], [1.274, 6.128, 8.81], [9.823, 5.565, 14.473], [8.836, 10.418, 9.596], [6.421, 5.587, 10.126], [3.285, 7.187, 10.804], [0.642, 4.796, 11.462], [7.601, 5.665, 6.073], [6.919, 4.729, 8.827], [8.688, 0.297, 11.176], [5.069, 8.994, 12.38], [7.612, 5.646, 7.695], [2.841, 5.542, 8.774], [9.173, 5.46, 5.626], [9.83, 10.043, 12.045], [2.057, 3.175, 7.614], [10.387, 9.056, 6.033], [0.858, 9.794, 9.942], [5.102, 0.3, 6.019], [6.726, 6.296, 11.578], [5.566, 8.991, 8.369], [9.629, 4.274, 11.616], [0.87, 9.955, 11.547], [8.392, 3.354, 11.041], [7.103, 7.134, 5.536], [7.113, 7.822, 11.165], [1.957, 2.213, 5.2], [8.363, 5.173, 14.04], [1.336, 4.87, 5.716], [5.643, 9.559, 9.853], [8.262, 3.508, 13.944], [2.516, 1.241, 17.488], [0.6, 5.776, 10.197], [2.737, 1.752, 9.706], [7.254, 10.357, 11.714], [4.085, 2.79, 17.939], [0.438, 8.043, 15.746], [7.574, 6.877, 19.629], [0.622, 7.14, 21.732], [7.605, 2.339, 15.974], [7.426, 4.323, 19.344], [7.622, 5.774, 23.207], [9.372, 4.475, 22.836], [4.124, 1.891, 21.734], [4.124, 5.771, 23.204], [9.275, 5.447, 19.174], [7.756, 9.577, 19.161], [0.536, 2.93, 17.867], [7.793, 8.138, 17.679], [5.87, 9.724, 22.834], [5.875, 4.478, 22.834], [1.967, 6.508, 17.405], [5.928, 0.094, 19.127], [5.87, 8.251, 21.442], [9.38, 6.838, 17.75], [0.621, 1.889, 21.736], [9.26, 4.01, 17.728], [0.621, 8.58, 23.257], [7.62, 0.522, 23.211], [4.108, 8.151, 17.448], [9.483, 0.229, 19.156], [9.37, 9.725, 22.834], [2.373, 3.0, 21.45], [9.372, 3.001, 21.448], [7.619, 8.58, 23.254], [4.125, 3.331, 23.261], [3.917, 9.679, 15.899], [7.196, 5.568, 15.124], [4.112, 6.871, 19.276], [4.214, 6.359, 16.193], [4.118, 0.522, 23.206], [9.372, 8.251, 21.444], [2.372, 8.252, 21.444], [2.362, 3.847, 17.59], [7.621, 7.139, 21.729], [2.353, 5.41, 19.064], [9.067, 0.4, 14.862], [4.121, 7.139, 21.73], [2.373, 4.475, 22.836], [9.728, 9.493, 17.483], [0.623, 5.77, 23.205], [8.161, 8.746, 15.772], [5.852, 5.558, 19.167], [0.679, 6.823, 19.646], [0.598, 4.359, 19.34], [0.643, 7.995, 17.971], [2.345, 9.073, 17.743], [7.623, 3.332, 23.261], [6.393, 6.608, 17.456], [9.369, 5.722, 21.249], [0.662, 1.608, 19.501], [7.622, 1.888, 21.736], [7.666, 1.58, 19.582], [0.621, 3.329, 23.264], [2.364, 0.473, 21.25], [4.182, 4.289, 19.314], [2.372, 5.724, 21.25], [9.368, 0.473, 21.251], [2.409, 0.05, 19.212], [4.121, 8.579, 23.258], [5.869, 0.473, 21.25], [7.554, 2.82, 17.933], [0.623, 9.529, 19.514], [0.619, 0.52, 23.208], [5.874, 5.723, 21.247], [5.875, 3.002, 21.447], [2.37, 9.726, 22.835], [6.278, 10.094, 15.176], [1.559, 3.487, 11.297], [6.254, 1.232, 13.711], [9.925, 9.49, 15.635], [0.228, 2.869, 15.794], [9.266, 1.979, 15.599], [1.434, 5.885, 15.107], [5.94, 9.178, 17.471], [2.643, 0.394, 15.862], [5.774, 5.59, 16.075], [2.518, 4.173, 14.278], [3.679, 3.005, 13.913], [6.655, 2.856, 13.456], [3.597, 1.719, 15.159], [5.278, 3.777, 14.152], [6.925, 3.368, 11.766], [1.018, 0.089, 15.397], [5.717, 4.14, 17.226], [5.653, 7.961, 14.656], [9.354, 1.524, 17.57], [5.784, 1.528, 17.724], [4.204, 9.556, 19.249], [3.998, 1.62, 19.6]]}, "notes_on_the_results": {"known_limit": "Where our DFT code holds a lanthanide's 4f shell in the core, it uses pslibrary's PAW files with an added f projector. That projector was set by agreement with VASP, so a repeat in VASP isn't wholly independent. "}, "run_times": ["melt and quench of 2 cells with the learned potential PET-MAD, 64 runs (167 atoms): 2,065 to 4,726 s each on 4 vCPUs (AMD EPYC, Intel Xeon).", "r²SCAN relaxation in our DFT code, 127 runs (167 atoms): 105 to 1,175 s each on 16 vCPUs (AMD EPYC, Intel Xeon).", "HSE06 single point in our DFT code, 4 runs (167 atoms): 451 to 855 s each on 16 vCPUs (AMD EPYC)."]}